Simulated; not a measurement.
{"formula": "TlBaCrCl6", "space_group": "P-31c", "property": "orbital make-up of the electronic states", "method": {"name": "r²SCAN+U+rVV10 (U = 1 eV on Cr), with Löwdin's projections of the states", "program": "our DFT code", "known_error": "In our tests on eleven compounds of Cr to Ni, VASP's U, which acts on other orbitals than our DFT code's, gave the d states 1 to 9 points more of the valence edge, in one made the lowest empty state another band's, and moved the d states' centre up by up to 0.4 eV and the anion's p down by up to 0.6 in the five where those were compared, while another choice of orbitals often changes a share by 10 to 60% of itself."}, "notes": ["Our DFT code projects the states on free atoms' orbitals, made orthogonal by Löwdin's method, and our own script averages over energy, so counts and shares are approximate.", "A shell's centre is the mean energy of the middle 80% of its filled states, over all its element's atoms, and its marks are the means around their 10% and 90% points. Its count includes its share of the bonds, so a formally empty shell has one too.", "Energies are from the valence-band top, and states are counted down to −17 eV. A shell may have gaps between its marks, so its centre is a mean and needn't be a level. Weight in a distant band can pull a mark far out, and the centre too.", "The U lowers the filled states of the shell that it acts on and raises the empty ones, so these figures depend on its size.", "The shares of the highest filled and the lowest empty state are means over any states that are degenerate with them. Those within 0.3 eV can differ, since a flatter band nearby can outweigh that state.", "The rest of the states lies in shells that aren't named, such as most elements' outer s, or in no orbital, as between the atoms. Most metals' empty p shells aren't projected on, so their neighbours' counts and shares take in part of that weight.", "The empty d shell of Ba is projected on for the shares, and not for the counts.", "The d shell of Ba is wide enough to take in part of the neighbours' states, so its weight in the filled states can be too high.", "These states are calculated without spin–orbit coupling, which would split Ba 5p and Tl 6p.", "The remaining notes are on the crystal's structure and ground state.", "In our tests on five chlorides and bromides, the gap in r²SCAN with a U was up to 1.5 eV too narrow.", "r²SCAN+U+rVV10 can choose the wrong magnetic order, or give one to a crystal that really has none."], "caution": "The crystal's structure or ground state is in some doubt; see the notes after the results.", "values": {"filled_shells": {"Tl 6s": {"electrons_per_atom": 2.0, "centre_eV": -3.01, "lower_mark_eV": -4.7, "upper_mark_eV": -0.4}, "Tl 6p": {"electrons_per_atom": 0.7, "centre_eV": null, "lower_mark_eV": null, "upper_mark_eV": -1.4}, "Ba 5p": {"electrons_per_atom": 6.0, "centre_eV": -11.46, "lower_mark_eV": -11.9, "upper_mark_eV": -11.4}, "Cr 3d": {"electrons_per_atom": 4.4, "centre_eV": -2.39, "lower_mark_eV": -4.7, "upper_mark_eV": -0.7}, "Cl 3p": {"electrons_per_atom": 5.6, "centre_eV": -2.08, "lower_mark_eV": -3.6, "upper_mark_eV": -0.8}}, "shares_within_0.3_eV_of_the_valence_band_top_percent": {"Cl 3p": 61, "Tl 6s": 25, "Cr 3d": 10, "Ba 5d": 1, "the rest": 2}, "shares_within_0.3_eV_of_the_conduction_band_bottom_percent": {"Cr 3d": 59, "Cl 3p": 30, "Tl 6p": 3, "Ba 5d": 1, "Tl 6s": 1, "the rest": 7}, "shares_of_the_highest_filled_state_percent": {"Cl 3p": 71, "Tl 6s": 28, "the rest": 1}, "shares_of_the_lowest_empty_state_percent": {"Cr 3d": 60, "Cl 3p": 26, "Tl 6p": 6, "Ba 5d": 1, "the rest": 7}, "other_spins_edge_below_the_valence_band_top_eV": 0.01, "other_spins_edge_above_the_conduction_band_bottom_eV": 1.28, "top_and_bottom_have_opposite_spins": true}, "structure": {"cell": {"a": 7.378, "c": 11.337}, "sites": [["Tl", "2b", 0, 0, 0], ["Ba", "2c", "1/3", "2/3", 0.25], ["Cr", "2d", "2/3", "1/3", 0.25], ["Cl", "12i", 0.0714, 0.4057, 0.6292]], "relaxed_in": "r²SCAN+U+rVV10 (U = 1 eV on Cr)", "starting_structure": "a calculated one from the Alexandria database"}, "ground_state": {"method": "r²SCAN+U+rVV10", "program": "our DFT code", "energy_above_hull_meV_per_atom": 97, "magnetic_order": "ferromagnetic", "kind_of_order_is_decided_in_this_method": false}, "notes_on_the_results": {"notes": ["Part of Tl 6p lies far down, among the s bands, which pull its lower mark down to −14.5 eV, and can pull its centre too, which comes out at −5.15 eV, so neither is given as a value.", "The highest energy at which Ba 5p holds most of the states is −11.37 eV, and the next band begins 1.70 eV above that.", "The remaining notes are on the crystal's structure and ground state.", "The magnetic order is undecided, since the lowest states are too close to rank with confidence. The spins lie 7.1 Å or more apart and hardly couple, so they would be paramagnetic at all but the lowest temperatures.", "The gap depends on the order: in r²SCAN+U+rVV10 and on the same k-points, another state, with opposed spins and no net moment, has a gap that is 0.10 eV wider."]}, "run_times": {"this_property": ["Our DFT code, r²SCAN+U+rVV10 single point with density of states, 2 runs (18 atoms, 48 k-points, 405-point k-mesh for the density of states, spin-polarised): 86 to 91 s each on 16 vCPUs (Intel Xeon).", "Of these, the runs added for the analysis of the shells (methods run: r²SCAN+U+rVV10) used 24 vCPU-minutes.", "Of these, the runs added for the analysis of the band edges (methods run: r²SCAN+U+rVV10) used 23 vCPU-minutes.", "A calculation may also rest on runs that weren't added for it."]}}